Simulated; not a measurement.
{"formula": "SnB2S4", "space_group": "Cccm", "property": "Bader charges", "method": {"name": "r²SCAN, with Bader's analysis of the density", "program": "our DFT code", "known_error": "In our tests on over 100 crystals, our DFT code's and VASP's mean charges of an element differed by 0.01 e in the median, and by about 0.3 e at most, in perchlorates, where our DFT code's match a calculation with all the electrons."}, "notes": ["A Bader charge is not an oxidation state: in a salt it's usually smaller, and in an alloy it also counts how the atoms share the space.", "Our own script averages the atoms' charges, and gives any maximum of the density on a bond between two like atoms of a non-metal or metalloid to those atoms.", "The values leave out spin–orbit coupling.", "The remaining notes are on the crystal's structure and ground state.", "The gap in r²SCAN is typically 20 to 30% too narrow, by our tests."], "values": {"mean_charges_e": {"Sn": 1.17, "B": 1.64, "S": -1.11}, "mean_basin_volumes_Å3": {"Sn": 23.4, "B": 3.7, "S": 25.0}}, "structure": {"cell": {"a": 5.167, "b": 10.068, "c": 10.076}, "sites": [["Sn", "4a", 0, 0, 0.25], ["B", "8l", 0.0004, 0.2542, 0], ["S", "8k", 0.25, 0.25, 0.1428], ["S", "8l", 0.2439, 0.8923, 0]], "relaxed_in": "r²SCAN", "starting_structure": "a calculated one, made by putting other elements into a structure from the Materials Project or the Crystallography Open Database and relaxing it with the learned potential PET-OMat"}, "ground_state": {"method": "r²SCAN", "program": "our DFT code", "energy_above_hull_meV_per_atom": 47, "magnetic_order": "none"}, "notes_on_the_results": {"notes": ["The remaining notes are on the crystal's structure and ground state.", "Another structure of this formula, one built by analogy with a form of SrB₂S₄, in space group P2_1/c, lies 27 meV per atom below the crystal."]}, "run_times": {"this_property": ["Our DFT code, r²SCAN single point with Bader charges (14 atoms, 144 k-points): 27 s on 4 vCPUs (AMD EPYC)."]}}